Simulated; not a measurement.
{"formula": "RhPTe", "space_group": "P2_13", "property": "lattice thermal conductivity", "of": {"temperature_K": 600}, "method": {"name": "the phonons' Boltzmann equation with three-phonon, four-phonon and isotope scattering, and wave-like tunnelling between branches, on forces from r²SCAN", "program": "The DFT code, phono3py 4.13 and FourPhonon 1.3, with our own scripts for the force constants", "known_error": "In our test of r²SCAN near 300 K on 44 crystals that are bonded in three dimensions, it lay typically 13% above single crystals' measured values and 50% above polycrystals', and one in ten was off by a factor of 2."}, "notes": ["The conductivity is a mean over directions, for the perfect lattice as it is at 0 K, whether or not that survives to this temperature.", "The force constants were fitted to the forces in 90 randomly displaced supercells, with Born charges found by perturbation theory with r²SCAN.", "The strongest bonds set the cubic forces' share, which says little of a loosely held atom.", "The carriers' medians are weighted by the heat that each mode carries, and that of the free path needn't be the product of the other two. These medians follow whichever modes still carry the heat, so more scattering can raise them.", "Branches are counted from the lowest at each wavevector.", "The phonons' mesh has 729 wavevectors, and a listed mode's share of the heat is that of all its equivalent wavevectors together. The modes nearest Γ also stand for the longer waves that the mesh misses, so their shares, and those of the lowest frequencies, depend on the mesh.", "Tunnelling between branches is in the conductivity, and is left out of the shares of the heat and of the medians.", "The grains' walls are taken to scatter every phonon.", "The crystal is taken as perfectly ordered, and any mixing of its elements on one kind of site, as in a solid solution, would usually lower the conductivity, and greatly if their masses differ widely.", "Wavevectors q are in the reciprocal axes of the conventional cell.", "The values leave out spin–orbit coupling."], "caution": "The crystal's structure or ground state is in some doubt; see the notes after the results.", "values": {"conductivity_W_per_m_K": 11, "isotopically_pure_conductivity_W_per_m_K": 11, "conductivity_in_100_nm_grains_W_per_m_K": 6.3, "frequency_below_which_heat_is_carried_in_100_nm_grains_cm-1": {"50%": 82, "90%": 141}, "percent_of_heat_by_the_lowest_three_branches_in_100_nm_grains": 74, "lattice_thermal_diffusivity_mm2_per_s": 5.2, "isochoric_heat_capacity_MJ_per_m3_K": 2.17, "heat_carriers": {"median_free_path_nm": 76, "median_speed_km_per_s": 3.1, "median_lifetime_ps": 22, "percent_of_heat_capacity_that_carries_half_the_heat": 1.3}, "frequency_below_which_heat_is_carried_cm-1": {"50%": 68, "90%": 129}, "percent_of_heat_by_frequency_cm-1": {"0 to 40": 16, "40 to 60": 25, "60 to 80": 22, "80 to 100": 18, "100 to 120": 7, "120 to 140": 6, "140 to 160": 4, "over 160": 2}, "percent_of_heat_by_branch": {"1": 33, "2": 26, "3": 25, "4": 4, "5": 3, "6": 1, "7 to 36": 8}, "modes_that_carry_the_most_heat": [{"branch": 3, "at": "q = (1/9, 1/9, 0)", "equivalent_wavevectors": 12, "frequency_cm-1": 49, "speed_km_per_s": 5.5, "lifetime_ps": 47, "percent_of_heat": 6.1}, {"branch": 3, "at": "q = (1/9, 0, 0)", "equivalent_wavevectors": 6, "frequency_cm-1": 38, "speed_km_per_s": 6.1, "lifetime_ps": 49, "percent_of_heat": 4.6}, {"branch": 1, "at": "q = (2/9, 1/9, 1/9)", "equivalent_wavevectors": 24, "frequency_cm-1": 50, "speed_km_per_s": 3.2, "lifetime_ps": 37, "percent_of_heat": 2.6}, {"branch": 3, "at": "q = (1/9, 1/9, 1/9)", "equivalent_wavevectors": 8, "frequency_cm-1": 58, "speed_km_per_s": 5.3, "lifetime_ps": 36, "percent_of_heat": 2.6}, {"branch": 2, "at": "q = (2/9, 1/9, 1/9)", "equivalent_wavevectors": 24, "frequency_cm-1": 53, "speed_km_per_s": 3.5, "lifetime_ps": 32, "percent_of_heat": 2.5}, {"branch": 3, "at": "q = (2/9, 1/9, 1/9)", "equivalent_wavevectors": 24, "frequency_cm-1": 82, "speed_km_per_s": 4.8, "lifetime_ps": 16, "percent_of_heat": 2.5}, {"branch": 1, "at": "q = (1/9, 1/9, 0)", "equivalent_wavevectors": 12, "frequency_cm-1": 27, "speed_km_per_s": 3.1, "lifetime_ps": 52, "percent_of_heat": 2.3}, {"branch": 1, "at": "q = (2/9, 0, 1/9)", "equivalent_wavevectors": 12, "frequency_cm-1": 43, "speed_km_per_s": 3.1, "lifetime_ps": 64, "percent_of_heat": 2.2}], "heat_capacity_weighted_anharmonic_linewidth_percent_of_frequency": 0.69, "cubic_forces_at_classical_thermal_displacements_percent_of_harmonic": 17, "four_phonon_percent_of_heat_carrying_phonons_scattering": 4, "tunnelling_percent_of_conductivity": 1}, "structure": {"cell": {"a": 6.065}, "sites": [["Rh", "4a", 0.0192, 0.0192, 0.0192], ["P", "4a", 0.6185, 0.6185, 0.6185], ["Te", "4a", 0.3796, 0.3796, 0.3796]], "relaxed_in": "r²SCAN", "starting_structure": "a calculated one from the Alexandria database"}, "ground_state": {"method": "r²SCAN", "program": "dft", "energy_above_hull_meV_per_atom": 27, "magnetic_order": "none"}, "notes_on_the_results": {"notes": ["The conductivity would be 5% higher without four-phonon scattering, and unchanged in the relaxation-time approximation.", "Our own correction for the longest sound waves, which phono3py's mesh samples poorly, gives 9% of the conductivity.", "By the fitted force constants, the lowest optical mode at Γ is 114 cm⁻¹, with 72% of its kinetic energy on Te and 21% on Rh; and the lowest mode of the waves that double the cell, at X, is 80 cm⁻¹, moving the atoms mostly across the wavevector, with 55% of its kinetic energy on Te and 35% on Rh. A mode can be low because its atoms are heavy, so these shares needn't show which atom is held most loosely.", "A separate calculation of its harmonic spectrum, by frozen waves, found no imaginary mode at its own wavevectors.", "The remaining notes are on the crystal's structure and ground state.", "The crystal lies 27 meV per atom above another structure of this formula, one from Alexandria in space group Pbca.", "Without spin–orbit coupling, a narrow gap in r²SCAN of a compound of Sb, Te, Hg or Tl can be too wide as well as too narrow."]}, "run_times": {"this_property": ["Drawing of randomly displaced supercells: 1 s on 4 vCPUs (AMD EPYC).", "r²SCAN single point, 74 runs: from 9 s (48 atoms, 2×2×2 k-mesh) to 33 s (60 atoms, 18 k-points) on 16 vCPUs, summing to 18 min.", "r²SCAN single point, 20 runs: from 19 s (36 atoms, 2×2×2 k-mesh) to 29 s (48 atoms, 6 k-points) on 4 vCPUs (AMD EPYC), summing to 8.2 min.", "r²SCAN DFPT permittivity and Born charges with their ground state (12 atoms, 5×5×5 k-mesh, further k-points of its own for the field's response): 98 s on 16 vCPUs (Intel Xeon).", "phono3py and FourPhonon, phonon Boltzmann transport with three-phonon scattering and randomly sampled four-phonon processes, after a fit of force constants to given forces (12 atoms, 729 three-phonon q-points): 4.2 min on 16 vCPUs (AMD EPYC).", "Together these used 6.9 vCPU-hours."]}}